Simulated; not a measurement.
{"formula": "RbNi2S3", "space_group": "R-3m", "property": "refractive index and optical absorption", "method": {"name": "r²SCAN by independent particles, moved to HSE06's gap, without excitons, local fields, phonons or spin–orbit coupling", "program": "dft", "known_error": "In our tests on 54 crystals with direct gaps over 1.2 eV, it missed the refractive index measured below the gap by 3% on average, while Abbe numbers were about a quarter too high, and absorption near the edge was often only half the measured."}, "notes": ["The onsets share the error of HSE06's gap. In our tests on eight compounds of Cr, Fe, Co or Ni without moments, HSE06's gap was always wider than the measured one, by 0.5 to 2.3 eV, about as much as it lay above plain r²SCAN's.", "Coordinates of k are in the reciprocal axes of the conventional cell."], "caution": "Some of these results are doubtful; see the notes after them.", "structure": {"cell": {"a": 6.617, "c": 20.251}, "sites": [["Rb", "6c", 0, 0, 0.1943], ["Ni", "3a", 0, 0, 0], ["Ni", "9e", 0.5, 0, 0], ["S", "18h", 0.1621, 0.8379, 0.6111]], "relaxed_in": "r²SCAN", "starting_structure": "a calculated one, made by putting other elements into a structure from the Materials Project or the Crystallography Open Database and relaxing it with the learned potential PET-OMat"}, "values": {"refractive_index_at_long_wavelengths": 2.97, "electronic_permittivity": 8.8, "refractive_index_at_589_nm": 3.04, "refractive_index_at_589_nm_by_polarisation": {"across c": 3.29, "along c": 2.49}, "birefringence_at_long_wavelengths": 0.898, "birefringence_at_589_nm": 0.798, "abbe_number": null, "onset_of_direct_absorption_at_1_per_μm_eV": 1.5, "onset_above_band_gap_eV": 0.06, "onset_of_direct_absorption_at_10_per_μm_eV": 1.77, "direct_absorption_at_589_nm_per_μm": 15, "efficiency_of_an_ideal_solar_cell_0.5_μm_thick_by_direct_absorption_percent": 30.2}, "ground_state": {"method": "r²SCAN", "program": "dft", "energy_above_hull_meV_per_atom": 13, "magnetic_order": "none"}, "notes_on_the_results": {"notes": ["Every transition is moved up by 0.74 eV, which makes the least direct gap 1.50 eV, as in HSE06. The band gap in HSE06 is 1.44 eV, and without phonons nothing is absorbed between the two.", "The transition across r²SCAN's least direct gap, at the zone-boundary point k = (0, 0.5, 1), is weak: its Kane energy 2|p|²/m is 0.24 eV, as a mean over polarisations (0.31 across c and 0.11 along c). The first transition at that point whose mean Kane energy is 1 eV or more lies 2.98 eV higher.", "The polarisations' onsets lie close together: their spread, from where one reaches 1 per μm to where all do, is 0.02 eV.", "Up to 8 eV, the mean ε₂, smoothed by 0.1 eV, has 5 peaks, of which the lowest in energy and the most prominent are 8.4 at 1.9 eV, 13 at 2.6 eV, 5.4 at 4.5 eV and 5.3 at 6.9 eV.", "Light of 589 nm lies above the direct gap, so the index there is the real part of a complex one, which we haven't tested and which can change fast with the wavelength. The mean index doesn't rise from 656 nm to 486, where it is 4.01 and 3.87, so it has no Abbe number.", "Sunlight (AM1.5G) offers 31.1 mA/cm² above the band gap of 1.44 eV, of which a film 500 nm thick on a mirror, with no reflection at its front, absorbs 28.7 by direct transitions. With only the radiative loss of a perfect absorber with that gap, a film's efficiency would be 30.2%.", "Spin–orbit coupling, which is left out, narrows the band gap by 0.05 eV, and may move the onsets by as much.", "The remaining notes are on the crystal's structure and ground state.", "At its size, the gap in r²SCAN is typically 20 to 40% too narrow, by our tests, and can be under half the real one."]}, "run_times": {"this_property": ["HSE06 single point (12 atoms, 4×4×4 k-mesh): 16 s on 16 vCPUs (Intel Xeon).", "r²SCAN single point with independent-particle optics (12 atoms, 162 k-points, 81-point k-mesh for the optics, 132 bands, k·p interpolation between the k-points): 80 s on 4 vCPUs (Intel Xeon).", "r²SCAN single point with independent-particle optics (12 atoms, 162 k-points, 1 k-point for the optics, 38 empty bands): 34 s on 4 vCPUs (Intel Xeon).", "Together these used 12 vCPU-minutes."]}}